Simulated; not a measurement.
{"formula": "NaCoS2", "space_group": "P-3m1", "property": "Bader charges", "method": {"name": "r²SCAN, with Bader's analysis of the density", "program": "our DFT code", "known_error": "In our tests on over 100 crystals, our DFT code's and VASP's mean charges of an element differed by 0.01 e in the median, and by about 0.3 e at most, in perchlorates, where our DFT code's match a calculation with all the electrons."}, "notes": ["A Bader charge is not an oxidation state: in a salt it's usually smaller, and in an alloy it also counts how the atoms share the space.", "Our own script averages the atoms' charges, and gives any maximum of the density on a bond between two like atoms of a non-metal or metalloid to those atoms.", "The remaining notes are on the crystal's structure and ground state.", "The gap in r²SCAN is typically 20 to 30% too narrow, by our tests."], "values": {"mean_charges_e": {"Na": 0.84, "Co": 0.82, "S": -0.83}, "mean_basin_volumes_Å3": {"Na": 8.8, "Co": 9.3, "S": 23.2}}, "structure": {"cell": {"a": 3.425, "c": 6.354}, "sites": [["Na", "1a", 0, 0, 0], ["Co", "1b", 0, 0, 0.5], ["S", "2d", "1/3", "2/3", 0.3179]], "relaxed_in": "r²SCAN", "starting_structure": "a calculated one, made by putting other elements into a structure from the Materials Project or the Crystallography Open Database and relaxing it with the learned potential PET-OMat"}, "ground_state": {"method": "r²SCAN", "program": "our DFT code", "energy_above_hull_meV_per_atom": 0, "magnetic_order": "none"}, "run_times": {"this_property": ["Our DFT code, r²SCAN single point with Bader charges (4 atoms, 726 k-points): 4 s on 4 vCPUs (AMD EPYC)."]}}